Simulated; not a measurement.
{"formula": "BeZnGe2As4", "space_group": "I-42m", "property": "point defect", "of": {"defect": "O on As's site"}, "method": {"name": "r²SCAN supercell at one k-point, searched from several starting structures in PBEsol, corrected for its size, and set against HSE06's band edges", "program": "VASP 6.6.1, with our DFT code for the band edges and the permittivity, and pydefect 0.10.1 for the correction", "known_error": "Twenty donors' levels were 0.15 eV from measured ones on average, but the seven deeper than 0.1 eV were 0.4 off and the worst 1.4; formation energies were 0.5 eV off for Schottky and Frenkel pairs, nearly all in halides, and a like calculation of neutral oxygen vacancies was 0.8 eV off; those tests had no host whose gap r²SCAN closes."}, "notes": ["Charges from +1 to −1 were calculated, in a supercell of 48 atoms whose images lie 10.3 Å apart. There, at one mean-value k-point, away from Γ, VASP relaxed 13 defect structures with PBEsol, and then, with r²SCAN, the best at each charge that the defect held. A relaxation stops, often at its first step in the second functional, once it is predicted to gain under 4 meV more in the first or 8 meV in the second, and that gain is counted. One that runs out of steps may have up to 50 meV left. The size correction (after Kumagai and Oba) uses a static permittivity of 12.9 to 13.2 by axis, from our DFT code's perturbation theory with r²SCAN. That functional gives this crystal a direct gap of only 0.35 eV, so the permittivity is a rough one, from a coarse k-mesh that avoids the points of high symmetry.", "O₂ is taken as no richer than at 1000 K and 1 bar, and all else is at 0 K."], "caution": "Some of these results are doubtful; see the notes after them.", "structure": {"cell": {"a": 5.536, "c": 10.987}, "sites": [["Be", "2a", 0, 0, 0], ["Zn", "2b", 0, 0, 0.5], ["Ge", "4d", 0, 0.5, 0.25], ["As", "8i", 0.2367, 0.2367, 0.1157]], "relaxed_in": "r²SCAN", "starting_structure": "a calculated one from the Alexandria database"}, "values": {"host_band_gap_eV": 0.46, "stable_charges": [0, -1], "further_charges_may_be_stable": true, "transition_levels": [{"charges": "0/-1", "above_valence_band_eV": 0.21, "below_conduction_band_eV": 0.26, "kind": "probably a shallow acceptor"}], "formation_energy_with_fermi_level_at_valence_band_top_eV": {"0": 4.01, "-1": 4.22}, "formation_energy_with_fermi_level_in_mid_gap_eV": 3.99, "growth_for_these_energies": {"favours_the_defect": "most", "chemical_potentials_from_elements_at_0_K_eV": {"O": -5.17, "As": -0.07}, "in_equilibrium_with": ["the phases into which the crystal would decompose, in its place", "solid BeGeAs₂ from the Materials Project", "solid GeAs from the Materials Project", "solid BeO from the Materials Project"]}, "unpaired_electrons": {"0": 1, "-1": 0}}, "ground_state": {"method": "r²SCAN", "program": "our DFT code", "energy_above_hull_meV_per_atom": 15, "magnetic_order": "none"}, "notes_on_the_results": {"notes": ["Aligned by the mean electrostatic potential, HSE06's valence-band top lies 0.20 eV below r²SCAN's, and its conduction-band bottom 0.17 eV above r²SCAN's, whose gap is 0.09 eV with the supercell's settings. Unless it is said below, a deep level stays put while those edges move, so its depth changes by that edge's shift.", "At a charge of 0 the hole has a wide orbital made of the band's own states, so that hole's energy is counted from the valence-band top, and moves with it from r²SCAN to HSE06.", "At a charge of 0, with one unpaired electron and 34% of the atoms' spin on one Ge and one As, it has 1 Be at 1.60 Å, 1 Ge at 1.89 Å and 1 Zn at 2.12 Å, where As had 1 Be at 2.25 Å, 1 Zn at 2.42 Å and 2 Ge at 2.45 Å (of which 1 Ge is now 3.04 Å away), and lies 0.8 Å off the site. At a charge of −1, it has 1 Be at 1.61 Å, 1 Ge at 1.89 Å and 1 Zn at 2.12 Å, where As had 1 Be at 2.25 Å, 1 Zn at 2.42 Å and 2 Ge at 2.45 Å (of which 1 Ge is now 2.97 Å away), and lies 0.8 Å off the site.", "These energies put the crystal 15 meV per atom above its competing phases of other formulas, which is within the functional's error, so it is taken as level with them, which narrows the chemical potentials' range or fixes them.", "The following capture's numbers are only for information, and aren't settled, since a carrier has a wide orbital, which so small a cell confines. At a charge of 0 the defect can capture an electron from the conduction-band bottom, which frees 0.25 eV. The atoms then move, by 1.7 amu^½ Å in mass-weighted distance, and give 0.13 eV to phonons, so the emission peaks at 0.12 eV. Of that relaxation, 0.02 eV is the correction for the cell's size, mostly for the ions' polarisation beyond it. The motion and its forces are only those within the cell. By the forces that set off that motion, the phonons' mean energy is 30 meV, and so the Huang–Rhys factor is 4.4. That makes the band 0.15 eV wide at half its height in the cold, and 0.21 eV at 300 K. The two states' parabolas cross 0.03 eV up, which is the classical barrier to capture without light. Any error in HSE06's gap passes into these energies.", "The charge +1 would be stable if its energy weren't taken to move with the valence-band top from r²SCAN to HSE06. In our runs HSE06 gave about two thirds of such defects a positive charge, so any level near that band may be wrong, and +1 may be stable.", "With the Fermi level at the valence-band top, the formation energy is 4.06 eV at a charge of +1. By these runs that charge is never stable, and in a larger cell the defect may not keep it.", "The level (0/−1) is probably shallow, since nearly all of its depth is the correction for the cell's size. Only the nearest neighbours are listed, so longer bonds may be left out.", "The remaining notes are on the crystal's structure and ground state.", "In r²SCAN, a gap as narrow as this crystal's is often half the real one, or less."]}, "run_times": {"this_property": ["Our DFT code, r²SCAN single point, 2 runs (8 atoms): 6 s (75 k-points) and 9 s (245 k-points) on 4 vCPUs (AMD EPYC).", "Our DFT code, r²SCAN single point with band energies, 4 runs (8 atoms, 147 k-points): from 8 s (bands at 7 k-points) to 17 s (bands at 90 k-points) on 4 vCPUs (AMD EPYC), summing to 41 s.", "Our DFT code, HSE06 single point with band energies, 2 runs (8 atoms, 5×5×5 k-mesh, bands at 3 k-points): 78 to 80 s each on 16 vCPUs (AMD EPYC).", "Our DFT code, r²SCAN DFPT permittivity and Born charges with their ground state (8 atoms, 75 k-points): 11 min on 4 vCPUs (AMD EPYC).", "Our DFT code, r²SCAN DFPT Γ-point phonons with their ground state (8 atoms, 75 k-points): 7.8 min on 16 vCPUs (AMD EPYC).", "pydefect, finite-size charge corrections, 13 runs: 3 to 4 s each on 4 vCPUs (AMD EPYC), summing to 43 s.", "Its runs, timed or not, include those on the perfect crystal, and any on an element, but not those behind its hull of competing phases."]}}